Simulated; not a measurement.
{"formula": "Ba3Ag4Bi4", "space_group": "Immm", "property": "surface energy and work function", "of": {"face": "(0 0 1)", "terminations": ["half a plane of Ba, with 2 Ag at 0.58 Å beneath it as cut", "half a plane of Ba, with BaBi2 at 2.21 Å beneath it as cut"]}, "method": {"name": "r²SCAN+rVV10 on a slab", "program": "dft", "known_error": "In our r²SCAN tests, work functions were 0.2 eV too low on average and up to 0.7 (37 faces of 16 crystals), and five elements' mean surface energies within 21% of measurement; compounds' are untested."}, "notes": ["The surface stress is rough: in our test on one face of a metal, it went from 0.8 to 1.9 N/m with the mesh and the thickness.", "The cut leaves half of one plane on each side, and a face that ends in a whole plane can have very different values.", "The cut breaks 12.7 Ba–Bi (3.57 to 4.07 Å), 7.6 Ba–Ag (3.57 to 3.58 Å), 5.1 Ag–Bi (2.93 Å) and 3.8 Ba–Ba (4.41 Å) bonds per nm², for the two new faces together.", "The slab's two sides differ, so its energy and stress are their means, and any pair of numbers is in the order of the terminations.", "The slab is bare and stoichiometric. A learned potential (PET-OMat) chose its cut and starting positions, from which r²SCAN+rVV10 relaxed it, with its middle held. A reconstruction may have been missed, and no other thickness was tried.", "The values leave out spin–orbit coupling."], "values": {"mean_surface_energy_J_per_m2": 0.76, "work_function_eV": [2.82, 2.13], "mean_tensile_surface_stress_averaged_over_directions_N_per_m": 0.1, "outer_atoms_move_out_from_slab_middle_A": [{"Ba": -0.15}, {"Ba": -0.35}]}, "structure": {"cell": {"a": 5.152, "b": 7.645, "c": 16.569}, "sites": [["Ba", "2a", 0, 0, 0], ["Ba", "4j", 0.5, 0, 0.3668], ["Ag", "8l", 0, 0.315, 0.3317], ["Bi", "4h", 0, 0.1976, 0.5], ["Bi", "4i", 0, 0, 0.218]], "relaxed_in": "r²SCAN+rVV10", "starting_structure": "a calculated one, made by putting other elements into a structure from the Materials Project or the Crystallography Open Database and relaxing it with the learned potential PET-OMat", "slab": {"atoms": 44, "thickness_A": 16.6, "surface_cell": {"a": 7.65, "b": 10.3, "gamma": 90.0}}}, "ground_state": {"method": "r²SCAN+rVV10", "program": "dft", "energy_above_hull_meV_per_atom": 17, "magnetic_order": "none"}, "notes_on_the_results": {"notes": ["Another cut of this face gives 0.8 J/m², as the mean of its two sides.", "Another cut of this face gives 0.85 J/m²."]}, "run_times": {"this_property": ["The learned potential PET-OMat, first guess at the structure, which DFT may not use (11 atoms): 7 s on 4 vCPUs (Intel Xeon).", "The learned potential PET-OMat, screening and relaxations of candidate slabs, 3 runs (at most 112 atoms): from 37 s (1 face) to 4.8 min (13 faces) on 16 vCPUs, summing to 6.1 min.", "r²SCAN+rVV10 relaxation in a fixed cell (22 atoms, 28 k-points, cell with vacuum, 5 steps): 2.1 min on 4 vCPUs (Intel Xeon 6975P-C).", "r²SCAN+rVV10 relaxation in a fixed cell, 4 runs (cell with vacuum): from 42 s (55 atoms, 15 k-points, 6 steps) to 2.4 min (44 atoms, 20 k-points, 6 steps) on 16 vCPUs, summing to 5.2 min.", "r²SCAN+rVV10 single point, 2 runs: 2.1 min (11 atoms, 660 k-points) and 3.6 min (22 atoms, 66 k-points, cell with vacuum) on 4 vCPUs (Intel Xeon 6975P-C).", "r²SCAN+rVV10 single point, 8 runs: from 25 s (11 atoms, 704 k-points) to 2.3 min (11 atoms, 832 k-points) on 16 vCPUs (Intel Xeon), summing to 10 min.", "Together these used 6.3 vCPU-hours.", "These runs were for 5 cuts of its faces together."]}}